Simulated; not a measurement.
{"material": "amorphous SiO₂/largely crystalline HfO₂ with an oxide layer of Ta", "family": "dipole layers between amorphous silica and largely crystalline hafnia", "design": {"dopant": "Ta", "codopant": null, "share": 50}, "added_cations_1e14_per_cm2": {"Ta": 7.26}, "method": "Learned potentials made this structure. NEP89 quenched the two films, and PET-MAD relaxed them, and then, with every mass set to 25 u, melted the middle of the stack at 5000 K, held it at 3200 K for 4.5 ps, cooled it to 1400 K in 9 ps and then to 100 K, and relaxed it. r²SCAN at 500 eV (PAW, Γ point, dipole correction) then relaxed it for up to 12 steps, towards 0.12 eV/Å. Atoms tagged 0 stayed where the potentials put them, and those tagged 2 moved as one body. The undoped stacks' and crystalline oxides' values were calculated beforehand in the DFT code, with the same PAW files. A threshold shift is the vacuum step of a blank, which is the same stack with a layer of HfO₂, less this stack's.", "check_against_measurements": "This method missed its check: for six elements, differences between mean shifts were 0.32 V off, where 0.25 was allowed and predicting no change gives 0.44. That supports a large change's direction, and not its size. The other quantities are unchecked.", "limits": "There is no silicon channel, gate metal or fixed charge, and the layer was put at the interface by hand. The potentials have no explicit long-range electrostatics. PET-MAD's energies favour large dipoles more than r²SCAN's do, so it probably exaggerates differences between layers. The slab's free faces can set its gap. The melt's height is fixed by an assumed volume for each oxide, which the added thickness mostly repeats.", "note": "This is one small glass. Its step scatters from glass to glass by 0.6 to 1.2 V, depending on the layer, so only the mean of many is a prediction. A state's shares are as the DFT code divides it among the atoms, and another division would give other shares.", "zero_of_the_shifts": "The blank only adds HfO₂ to HfO₂, which should shift nothing, yet its vacuum step lies 0.26 ± 0.05 V from that of the stack with no layer, for an unknown cause. So the zero of these shifts is unsure by about that much, and those from the blank were mostly more negative than the measured ones. This layer's mean shift is negative from the blank and positive from the stack with no layer, so the calculation doesn't show which way it moves a threshold.", "threshold_shift_of_all_cells_V": {"mean": -0.119, "standard_error": 0.067, "cells": 127, "mean_from_the_stack_with_no_layer": 0.142}, "r2SCAN": {"vacuum_step_hafnia_less_silica_eV": -0.426, "slab_gap_eV": 3.446, "highest_filled_state_shares": {"O": 0.96, "Si": 0.0, "Hf": 0.04, "Ta": 0.0}, "lowest_empty_state_shares": {"O": 0.34, "Si": 0.01, "Hf": 0.03, "Ta": 0.61}, "threshold_shift_V": -1.254, "largest_force_left_eV_per_angstrom": 0.114, "dopants": {"Ta": {"effective_coordination_number": 4.85, "oxygen_bond_angstrom": 1.926, "share_of_its_oxygens_on_Si": 0.19, "share_of_its_oxygens_on_Hf": 0.62}}, "Si_O_Si_bridges": 44, "oxygens_on_one_Si": 8, "O_O_bonds": 0}, "structure_from_the_learned_potentials": {"cell_angstrom": [10.5, 10.5, 30.0], "elements": "O O Si O O Si O Si Si O O O Si O O O O O O O O O O Si O O O O O Si Si O Si Si O O O O Si O O O O Si Si O Si Si Si O O Si Si O Si O O O Si O O O Si O Si O O Si O O O Si O O Hf O O O Hf O Hf O O O O O O Hf O O Hf O O O O O Hf O Hf O Hf O Hf O Hf Hf O Hf Hf Hf O Hf O O Hf O O Hf O Hf O Hf O O O O O O O O Hf Hf O Hf O O O O Hf O Hf O O O O O O O O O O O O O O O O Ta Ta Ta O O O Ta Ta O Ta O O Ta O Ta", "tags": "1011100100000111101111000110011001011110001000101000001011010010000110101212212112111221121111211222112222122221212121221122122111121112222112121111111111111111111111111111", "positions_angstrom": [[6.964, 7.061, 11.544], [4.267, 9.809, 8.896], [1.298, 0.878, 11.683], [7.436, 5.677, 13.89], [0.386, 2.095, 12.166], [1.011, 0.326, 6.848], [6.202, 9.382, 6.975], [6.654, 0.132, 11.984], [4.406, 6.244, 7.317], [1.91, 1.123, 5.747], [3.037, 5.492, 7.708], [6.726, 3.792, 5.287], [10.164, 8.204, 6.736], [1.166, 6.519, 10.016], [6.877, 0.203, 13.609], [2.607, 0.612, 12.623], [8.646, 3.449, 11.564], [7.624, 4.59, 7.706], [2.83, 9.27, 10.775], [5.088, 10.372, 11.695], [2.782, 5.506, 11.784], [1.96, 1.018, 10.186], [8.337, 10.475, 7.966], [10.288, 6.881, 9.277], [7.386, 8.302, 9.014], [1.976, 4.062, 9.507], [7.648, 9.526, 11.307], [5.408, 3.419, 7.569], [9.9, 5.67, 8.271], [3.591, 9.923, 12.077], [7.274, 7.076, 13.168], [10.489, 1.35, 7.554], [3.357, 1.663, 6.274], [1.622, 5.113, 10.695], [8.288, 2.269, 6.634], [0.396, 4.612, 11.607], [3.79, 6.519, 14.063], [5.808, 2.251, 19.182], [7.784, 8.074, 10.561], [9.252, 4.658, 5.784], [2.946, 2.609, 7.555], [0.332, 9.541, 6.122], [3.666, 8.821, 13.194], [2.288, 4.052, 7.883], [7.985, 3.82, 6.315], [8.599, 2.178, 9.27], [7.71, 2.72, 10.512], [4.647, 9.438, 7.354], [2.748, 10.238, 9.445], [0.233, 6.815, 6.101], [1.908, 10.267, 8.073], [6.268, 4.406, 8.559], [8.918, 1.454, 7.872], [4.84, 5.424, 5.951], [2.443, 6.091, 13.27], [10.433, 8.205, 8.35], [0.32, 10.013, 11.842], [6.566, 3.765, 9.991], [7.622, 9.087, 7.629], [9.292, 7.403, 10.491], [4.16, 0.255, 6.501], [5.475, 5.844, 8.526], [10.032, 3.486, 12.397], [4.175, 7.852, 7.107], [10.364, 5.351, 6.739], [8.543, 8.26, 6.576], [1.026, 4.237, 6.882], [4.504, 7.962, 14.25], [6.082, 7.914, 13.891], [4.233, 2.712, 5.357], [6.963, 1.525, 11.27], [5.255, 3.833, 5.973], [2.86, 2.64, 18.724], [6.818, 0.651, 24.652], [9.205, 2.336, 20.596], [6.821, 4.15, 24.662], [1.567, 0.649, 24.653], [8.08, 0.59, 21.051], [2.862, 9.391, 24.284], [2.308, 6.271, 19.84], [9.073, 5.73, 20.634], [9.588, 2.398, 22.893], [1.058, 8.053, 16.68], [1.747, 5.021, 14.222], [5.03, 5.433, 18.921], [9.26, 7.65, 24.705], [6.866, 5.897, 22.701], [6.626, 4.393, 18.442], [5.285, 3.502, 17.066], [6.863, 9.4, 22.695], [4.132, 5.726, 20.599], [7.645, 9.292, 19.334], [7.586, 6.344, 19.506], [9.816, 7.652, 21.106], [6.867, 2.407, 22.699], [1.306, 7.319, 13.081], [1.419, 4.359, 19.443], [1.615, 5.895, 22.701], [2.865, 2.394, 24.286], [6.819, 7.652, 24.654], [9.434, 9.464, 20.374], [0.209, 0.282, 17.599], [8.114, 9.397, 24.279], [4.335, 9.393, 22.893], [0.201, 0.648, 23.179], [8.115, 2.396, 24.283], [8.361, 1.406, 18.871], [8.115, 5.897, 24.286], [2.864, 5.892, 24.288], [0.2, 7.647, 23.18], [4.008, 7.644, 24.711], [7.698, 7.516, 17.887], [4.013, 4.143, 24.713], [0.186, 2.565, 18.963], [5.449, 7.645, 23.183], [8.065, 3.909, 20.02], [4.337, 5.895, 22.9], [1.62, 0.929, 19.048], [1.567, 7.644, 24.656], [0.204, 4.148, 23.183], [5.328, 4.1, 21.133], [3.448, 9.192, 20.457], [9.259, 0.645, 24.704], [9.586, 9.399, 22.887], [8.552, 0.628, 16.117], [4.007, 0.639, 24.706], [1.617, 2.404, 22.699], [2.86, 4.027, 20.795], [10.443, 4.09, 21.058], [0.098, 0.7, 20.78], [8.251, 4.558, 15.312], [5.454, 4.147, 23.187], [9.692, 3.808, 13.917], [4.234, 2.465, 20.529], [5.038, 9.858, 19.341], [4.34, 2.397, 22.899], [1.613, 9.395, 22.697], [9.263, 4.146, 24.706], [5.449, 0.645, 23.181], [9.772, 8.435, 18.462], [1.215, 7.488, 18.63], [1.57, 4.147, 24.661], [5.884, 8.044, 17.572], [9.587, 5.897, 22.897], [1.722, 5.073, 17.493], [8.751, 7.88, 13.237], [3.268, 8.364, 18.502], [0.165, 2.754, 16.215], [7.197, 2.757, 14.887], [2.671, 3.114, 15.895], [8.192, 3.349, 17.156], [3.19, 0.454, 17.535], [4.228, 8.702, 15.651], [2.97, 0.709, 20.539], [6.036, 0.261, 17.118], [7.339, 5.687, 16.945], [10.402, 5.851, 19.155], [1.05, 4.409, 15.876], [10.464, 8.607, 13.042], [4.576, 9.354, 17.413], [1.369, 9.223, 19.753], [4.577, 7.654, 21.096], [9.964, 5.406, 15.95], [6.647, 0.498, 19.663], [6.663, 1.08, 15.291], [5.47, 0.845, 21.156], [3.95, 2.263, 16.82], [8.577, 8.306, 16.195], [0.114, 9.51, 14.614], [9.367, 1.903, 17.281], [4.797, 1.425, 15.269], [10.131, 9.222, 16.53]]}, "structure_after_r2SCAN": {"cell_angstrom": [10.5, 10.5, 30.0], "elements": "O O Si O O Si O Si Si O O O Si O O O O O O O O O O Si O O O O O Si Si O Si Si O O O O Si O O O O Si Si O Si Si Si O O Si Si O Si O O O Si O O O Si O Si O O Si O O O Si O O Hf O O O Hf O Hf O O O O O O Hf O O Hf O O O O O Hf O Hf O Hf O Hf O Hf Hf O Hf Hf Hf O Hf O O Hf O O Hf O Hf O Hf O O O O O O O O Hf Hf O Hf O O O O Hf O Hf O O O O O O O O O O O O O O O O Ta Ta Ta O O O Ta Ta O Ta O O Ta O Ta", "tags": "1011100100000111101111000110011001011110001000101000001011010010000110101212212112111221121111211222112222122221212121221122122111121112222112121111111111111111111111111111", "positions_angstrom": [[7.025, 6.938, 11.498], [4.267, 9.809, 8.896], [1.342, 0.724, 11.699], [7.66, 5.454, 13.796], [0.452, 1.978, 12.094], [1.011, 0.326, 6.848], [6.202, 9.382, 6.975], [6.664, 0.065, 11.943], [4.406, 6.244, 7.317], [1.91, 1.123, 5.747], [3.037, 5.492, 7.708], [6.726, 3.792, 5.287], [10.164, 8.204, 6.736], [1.163, 6.48, 10.01], [6.985, 0.015, 13.535], [2.616, 0.375, 12.662], [8.67, 3.35, 11.589], [7.624, 4.59, 7.706], [2.847, 9.148, 10.725], [5.092, 10.329, 11.654], [2.837, 5.351, 11.688], [2.048, 0.946, 10.229], [8.337, 10.475, 7.966], [10.288, 6.881, 9.277], [7.386, 8.302, 9.014], [1.945, 4.012, 9.474], [7.649, 9.465, 11.264], [5.408, 3.419, 7.569], [9.9, 5.67, 8.271], [3.64, 9.756, 12.043], [7.409, 6.862, 13.116], [10.489, 1.35, 7.554], [3.357, 1.663, 6.274], [1.61, 5.054, 10.664], [8.288, 2.269, 6.634], [0.391, 4.536, 11.57], [3.908, 6.278, 13.955], [6.096, 1.751, 19.043], [7.789, 8.02, 10.552], [9.252, 4.658, 5.784], [2.946, 2.609, 7.555], [0.332, 9.541, 6.122], [3.848, 8.568, 13.046], [2.288, 4.052, 7.883], [7.985, 3.82, 6.315], [8.599, 2.178, 9.27], [7.705, 2.687, 10.52], [4.647, 9.438, 7.354], [2.756, 10.181, 9.445], [0.233, 6.815, 6.101], [1.908, 10.267, 8.073], [6.268, 4.406, 8.559], [8.918, 1.454, 7.872], [4.84, 5.424, 5.951], [2.538, 5.883, 13.201], [10.433, 8.205, 8.35], [0.348, 9.878, 11.784], [6.585, 3.759, 9.989], [7.622, 9.087, 7.629], [9.313, 7.389, 10.483], [4.16, 0.255, 6.501], [5.475, 5.844, 8.526], [10.098, 3.351, 12.35], [4.175, 7.852, 7.107], [10.364, 5.351, 6.739], [8.543, 8.26, 6.576], [1.026, 4.237, 6.882], [4.63, 7.712, 14.153], [6.218, 7.654, 13.877], [4.233, 2.712, 5.357], [6.953, 1.47, 11.234], [5.255, 3.833, 5.973], [3.105, 2.197, 18.568], [7.346, 0.102, 24.472], [9.533, 1.787, 20.468], [7.349, 3.602, 24.482], [2.095, 0.1, 24.473], [8.462, 0.02, 20.841], [3.39, 8.843, 24.104], [2.633, 5.755, 19.722], [9.403, 5.197, 20.515], [10.116, 1.85, 22.713], [1.374, 7.548, 16.475], [1.859, 4.773, 14.118], [5.324, 4.984, 18.801], [9.788, 7.102, 24.525], [7.394, 5.349, 22.521], [6.92, 3.917, 18.415], [5.555, 3.041, 16.987], [7.391, 8.852, 22.515], [4.452, 5.207, 20.492], [7.995, 8.764, 19.126], [7.919, 5.802, 19.346], [10.124, 7.118, 20.959], [7.395, 1.859, 22.519], [1.41, 7.108, 13.006], [1.755, 3.852, 19.331], [2.143, 5.346, 22.521], [3.393, 1.846, 24.107], [7.347, 7.103, 24.474], [9.826, 8.916, 20.194], [0.445, -0.205, 17.47], [8.642, 8.849, 24.099], [4.863, 8.845, 22.713], [0.729, 0.1, 22.999], [8.643, 1.848, 24.103], [8.654, 0.946, 18.709], [8.643, 5.349, 24.106], [3.392, 5.344, 24.108], [0.728, 7.099, 23.0], [4.536, 7.096, 24.531], [7.945, 7.046, 17.745], [4.541, 3.594, 24.533], [0.489, 2.066, 18.809], [5.977, 7.096, 23.003], [8.421, 3.385, 19.937], [4.865, 5.347, 22.72], [1.922, 0.422, 18.898], [2.095, 7.096, 24.476], [0.732, 3.6, 23.003], [5.735, 3.579, 20.945], [3.723, 8.645, 20.34], [9.787, 0.097, 24.524], [10.114, 8.85, 22.708], [8.764, 0.342, 15.936], [4.535, 0.091, 24.526], [2.145, 1.856, 22.52], [3.228, 3.492, 20.659], [10.838, 3.554, 20.907], [0.484, 0.186, 20.618], [8.382, 4.253, 15.247], [5.982, 3.599, 23.007], [9.851, 3.56, 13.899], [4.603, 1.924, 20.426], [5.356, 9.324, 19.226], [4.868, 1.849, 22.72], [2.141, 8.847, 22.517], [9.791, 3.597, 24.527], [5.977, 0.097, 23.001], [10.129, 7.864, 18.309], [1.55, 6.891, 18.425], [2.098, 3.599, 24.481], [6.159, 7.607, 17.306], [10.115, 5.349, 22.717], [1.978, 4.757, 17.366], [8.845, 7.724, 13.166], [3.563, 7.884, 18.36], [0.471, 2.36, 16.075], [7.315, 2.497, 14.832], [2.951, 2.856, 15.765], [8.496, 2.956, 17.079], [3.453, 0.024, 17.418], [4.331, 8.435, 15.543], [3.329, 0.187, 20.343], [6.349, -0.159, 17.081], [7.487, 5.238, 16.837], [10.722, 5.322, 19.049], [1.243, 4.075, 15.774], [10.567, 8.4, 12.938], [4.85, 8.928, 17.316], [1.649, 8.666, 19.612], [4.883, 7.132, 20.949], [10.141, 5.012, 15.985], [6.989, -0.032, 19.446], [6.868, 0.792, 15.267], [5.889, 0.32, 20.989], [4.141, 1.911, 16.73], [8.849, 7.864, 16.086], [0.303, 9.21, 14.537], [9.658, 1.502, 17.136], [4.978, 0.977, 15.236], [10.448, 8.706, 16.44]]}, "run_times": ["melt and quench of 2 cells with the learned potential PET-MAD, 64 runs (172 atoms): 2,169 to 5,211 s each on 4 vCPUs (AMD EPYC, Intel Xeon).", "r²SCAN relaxation, 128 runs (172 atoms): 123 to 933 s each on 16 vCPUs (AMD EPYC, Intel Xeon).", "HSE06 single point, 4 runs (172 atoms): 501 to 856 s each on 16 vCPUs (AMD EPYC, Intel Xeon)."]}